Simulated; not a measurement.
{"formula": "Pd7Se2", "space_group": "P2_1/c", "property": "dilute substitutional solute", "of": {"solute": "Hf"}, "method": {"name": "r²SCAN supercell, relaxed in a fixed cell and corrected for its strain", "program": "dft", "known_error": "In pure non-magnetic metals, plain r²SCAN missed 22 measured heats of solution by 0.13 eV on average and up to 0.5, 32 changes of volume by 0.6 Å³ and up to 3.8, with transition metals' the worst, and 18 bindings with a vacancy by 0.07 eV and up to 0.2, and all three heats at saturation were 0.3 to 0.7 eV too high; no compound was checked."}, "notes": ["One atom of Hf took the place of one of Se or Pd in a supercell of 72 atoms that repeats every 10.7 Å, and the atoms were relaxed in the fixed cell. Each of five unlike sites was calculated.", "An element's sites are numbered in the order in which the structure lists them."], "values": {"replaces": "Se", "heat_of_solution_from_its_element_eV": -2.55, "chemical_potential_of_the_replaced_atom_for_that_heat_from_its_element_eV": -0.8, "heat_of_solution_at_saturation_eV": 1.39, "change_of_volume_Å3_per_solute_atom": 5.0}, "structure": {"cell": {"a": 5.596, "b": 5.372, "c": 9.485, "beta": 93.62}, "sites": [["Pd", "2a", 0, 0, 0], ["Pd", "4e", 0.0708, 0.1547, 0.2926], ["Pd", "4e", 0.2955, 0.0816, 0.5738], ["Pd", "4e", 0.4696, 0.5985, 0.6498], ["Se", "4e", 0.2733, 0.7281, 0.8787]], "relaxed_in": "r²SCAN", "starting_structure": "a measured one from the Crystallography Open Database"}, "ground_state": {"method": "r²SCAN", "program": "dft", "energy_above_hull_meV_per_atom": 17, "magnetic_order": "none"}, "notes_on_the_results": {"notes": ["Its heat of solution on Se is −2.55 eV, counted from hcp Hf (space group P6_3/mmc), so dissolving it gives off heat. That is for the growth of the host that favours the solute most, with a chemical potential, counted from the element at 0 K, of −0.80 eV for Se, in equilibrium with solid Pd₇Se₄ from the Materials Project and solid Pd₄Se from the Materials Project. The heat would be −2.28 eV on Pd1, −2.20 eV on Pd3, −2.17 eV on Pd4 and −2.12 eV on Pd2, in the growth that favours each. At saturation the heat on Se is 1.39 eV, with chemical potentials, counted from the elements at 0 K, of −3.94 eV for Hf and −0.80 eV for Se, in equilibrium with solid Pd₇Se₄ from the Materials Project, solid Pd₄Se from the Materials Project and solid HfPd₈ from Alexandria. That heat depends on how stable solid HfPd₈ really is, for which only a predicted structure was used. The higher the heat at saturation, the less dissolves.", "With the Hf on Se, relaxing moves the nearest atoms: 8 Pd by between 0.18 Å inwards and 0.27 Å outwards. The Hf ends 0.28 Å off the site, and as nearest neighbours has 9 Pd at 2.58 to 3.00 Å. By the cell's stress and the host's bulk modulus, each atom of Hf would swell the crystal by 5.0 Å³, or 32% of a mean atom's volume. This state has no moments, and no run started with one on the solute.", "On Pd1 the Hf would change the volume by +6.7 Å³, and has 2 Se at 2.67 Å and 8 Pd at 2.71 to 2.89 Å. On Pd3 it would change the volume by +6.9 Å³, and has 9 Pd at 2.69 to 2.96 Å and 3 Se at 2.71 to 3.22 Å. On Pd4 it would change the volume by +5.2 Å³, and has 3 Se at 2.66 to 2.94 Å and 9 Pd at 2.78 to 3.16 Å. On Pd2 it would change the volume by +7.7 Å³, and has 9 Pd at 2.69 to 2.92 Å and 2 Se at 2.75 Å.", "No site between the atoms was calculated. Each cell was relaxed again after the Hf had been pushed 0.3 Å off its place, so that no symmetry could hold it. That gained no more than 0.02 eV. A lower form may still have been missed. Zero-point motion and the entropy of vibrations are left out."]}, "run_times": {"this_property": ["Choice of a supercell: 2 s on 16 vCPUs (AMD EPYC).", "r²SCAN single point (18 atoms, 576 k-points): 45 s on 16 vCPUs (AMD EPYC).", "r²SCAN single point, 12 runs: from 39 s (18 atoms, 576 k-points) to 9.1 min (72 atoms, 144 k-points) on 16 vCPUs (AMD EPYC), summing to 55 min.", "r²SCAN relaxation in a fixed cell, 15 runs (72 atoms, 18 k-points): from 60 s (5 steps) to 3.1 min (6 steps) on 16 vCPUs (AMD EPYC), summing to 34 min.", "Together these used 24 vCPU-hours.", "Its runs, timed or not, include those on the perfect crystal, but not any shared ones behind its elements' energies and its competing phases."]}}